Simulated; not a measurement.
{"formula": "YVMnGe2", "space_group": "I-4m2", "property": "orbital make-up of the electronic states", "method": {"name": "r²SCAN, with Löwdin's projections of the states", "program": "our DFT code", "known_error": "In our tests on 61 crystals, our DFT code and VASP agreed within 0.05 eV on a centre and 1 point on a share nine times in ten, but another choice of orbitals often changes a share by 10 to 60% of itself, and typically moves a centre by 0.1 eV, or by 0.3 for an early metal's d and 0.7 for a metal's p."}, "notes": ["Our DFT code projects the states on free atoms' orbitals, made orthogonal by Löwdin's method, and our own script averages over energy, so counts and shares are approximate.", "A shell's centre is the mean energy of the middle 80% of its filled states, over all its element's atoms, and its marks are the means around their 10% and 90% points. Its count includes its share of the bonds, so a formally empty shell has one too.", "Energies are from the Fermi level, and states are counted down to −12 eV, or −17 for Y 4d, V 3d, Ge 4s and Ge 4p. A shell may have gaps between its marks, so its centre is a mean and needn't be a level. Weight in a distant band can pull a mark far out, and the centre too.", "Densities of states are of both spins, and are converged to about 5%, except beside narrow peaks and in dips. Those at the Fermi level are averaged over about 0.1 eV, so beside a steep edge they take in its tail.", "The rest of the states lies in shells that aren't named, such as most elements' outer s, or in no orbital, as between the atoms. Most metals' empty p shells aren't projected on, so their neighbours' counts and shares take in part of that weight.", "The d shell of Y is wide enough to take in part of the neighbours' states, so its weight in the filled states and at the Fermi level can be too high.", "The remaining notes are on the crystal's structure and ground state.", "r²SCAN can give a metal moments that are too large, or that the real one lacks, and can choose the wrong order."], "structure": {"cell": {"a": 4.025, "c": 11.103}, "sites": [["Y", "2a", 0, 0, 0], ["V", "2c", 0, 0.5, 0.25], ["Mn", "2d", 0, 0.5, 0.75], ["Ge", "4e", 0, 0, 0.3879]], "relaxed_in": "r²SCAN", "starting_structure": "a calculated one from the Alexandria database"}, "values": {"filled_shells": {"Y 4d": {"electrons_per_atom": 2.1, "centre_eV": -2.6, "lower_mark_eV": -8.0, "upper_mark_eV": -0.4}, "V 3d": {"electrons_per_atom": 3.9, "centre_eV": -1.61, "lower_mark_eV": -3.9, "upper_mark_eV": -0.3}, "Mn 3d": {"electrons_per_atom": 5.7, "centre_eV": -2.83, "lower_mark_eV": -4.1, "upper_mark_eV": -1.0}, "Ge 4s": {"electrons_per_atom": 1.4, "centre_eV": -9.32, "lower_mark_eV": -10.8, "upper_mark_eV": -5.6}, "Ge 4p": {"electrons_per_atom": 3.2, "centre_eV": -3.2, "lower_mark_eV": -5.8, "upper_mark_eV": -1.2}}, "states_at_the_fermi_level_per_eV_per_atom": 0.69, "mean_states_per_eV_per_atom_in_ranges_from_the_fermi_level": {"−1.5 to 0 eV": 0.62, "−0.3 to 0 eV": 0.57, "0 to 0.3 eV": 0.49, "0 to 1.5 eV": 0.62}, "shares_at_the_fermi_level_percent": {"V 3d": 50, "Y 4d": 17, "Mn 3d": 16, "Ge 4p": 10, "Ge 4s": 2, "the rest": 6}, "states_at_the_fermi_level_per_eV_per_atom_of_its_element": {"Y 4d": 0.57, "V 3d": 1.7, "Mn 3d": 0.56, "Ge 4s": 0.026, "Ge 4p": 0.18}}, "ground_state": {"method": "r²SCAN", "program": "our DFT code", "energy_above_hull_meV_per_atom": 0, "magnetic_order": "ferrimagnetic"}, "notes_on_the_results": {"notes": ["Within 1.5 eV of the Fermi level the density of states, per eV and atom and averaged over about 0.1 eV, is highest (1.14) at +1.20 eV. Within 1.5 eV of the Fermi level it is lowest (0.33) at +0.75 eV."]}, "run_times": {"this_property": ["Our DFT code, r²SCAN single point with density of states (5 atoms, 9×9×9 k-mesh, 17×17×17 k-mesh for the density of states, spin-polarised): 46 s on 16 vCPUs (AMD EPYC)."]}}